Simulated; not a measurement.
{"title": "Selective deposition: binding and first reactions of Ru(EtCp)(dmpd) [(2,4-dimethylpentadienyl)(ethylcyclopentadienyl)ruthenium] on bare Ru(0001)", "notation": "A star marks what is bound to the surface. EtCp is ethylcyclopentadienyl and dmpd is 2,4-dimethylpentadienyl.", "series": [{"series": "Selective deposition: Ru(EtCp)(dmpd) [(2,4-dimethylpentadienyl)(ethylcyclopentadienyl)ruthenium] on each surface", "what_changes": "the surface"}, {"series": "Selective deposition: each precursor on bare Ru(0001)", "what_changes": "the precursor"}], "method": {"slab": "The slab was cut from the bulk crystal, with 4 atomic layers. The lowest 2 are held at the bulk's places. For this record DFT relaxed all but the 32 held atoms of the slab's 64 (Ru₆₄), in a periodic cell of 10.79 by 10.79 Å at 120° (1.01 nm²) that is 27.5 Å high.", "dft": "Plane-wave PAW DFT, with a cutoff of 510 eV (around which the plane waves fade out), a 3×3 mesh of k-points shifted from Γ by 0.5 and 0.5 of a step, Gaussian smearing of 0.2 eV and a dipole correction. Each gas is one molecule in a box, at the same cutoff. Structures were converged on r²SCAN+rVV10's own forces, to 0.03 eV/Å unless a doubt says otherwise, by our optimiser, in which a learned potential only chooses the next point. Each energy is then a single point with a search for lower electronic states, magnetic ones included. The values in optB88-vdW, rev-vdW-DF2 and RPBE are such single points on r²SCAN+rVV10's structures, and not those methods' own minima or saddles. RPBE has no dispersion term, so can put a state that dispersion binds, as it does a large adsorbed molecule, far too high. The values on a finer k-mesh are single points on the same structures.", "search_for_poses": "Poses of the whole molecule were proposed by the learned potential PET-MAD-S 1.6.0 and another learned potential, from 240 starts and by brief heating. DFT relaxed 7 of the lowest. The bound state is the lowest that stayed whole, of those and of the reactions' own starts, and a lower one may exist.", "search_for_reactions": "The sorts of reaction were chosen by rule, from the molecule's groups and the face's sites. Each was searched with the potential PET-MAD (PET-MAD-S 1.6, learned from r²SCAN without spin), with D3(BJ) added, from many docked starts at a few sites of each kind and from the lowest poses, by climbing from half-made bonds and by driving them. DFT followed the likeliest paths of the likeliest sorts, going by their tops and by how firmly their products are held. A product is its own path's, and a lower one may lie at another site. No barrier was searched for between the gas, the bound state and a path's own start. A lower path, or another reaction altogether, may exist.", "warnings": "The optimiser's points go through the program's interface for dynamics, which can warn of a trajectory's energy whenever the search jumps to an unrelated structure. A real change of electronic state at a given structure shows against its single point, and is then listed as a doubt.", "states": "All of these are r²SCAN+rVV10's, unless a key names another method. An atom's number is its place in the cell, and a bonded neighbour is any atom within about 1.3 times the sum of the covalent radii, which at a saddle can be a mere contact. An imaginary wavenumber is from DFT's curvature along a direction that the optimiser's model gave, so its size is a lower limit. Where a molecule has no bound empty level, its LUMO is a state of its box. A d band's centre is taken from 10 eV below the Fermi level to 5 eV above. The dipole is the whole cell's, and is positive where its positive end is on top. Lists of vibrations hold the other atoms still, and so can give a smaller imaginary one. Positions are those of the molecule and the atoms that hold it, with the vacuum along +z."}, "known_errors": ["This method's transition states missed our check against measurements: r²SCAN+rVV10 put 18 of 19, mostly of small molecules on silicon and metals, lower against the gas than experiments do, and was off by 0.38 eV on average (76% of their mean size, or 3.7 decades in a rate at 250 °C), and rev-vdW-DF2 by 0.30 eV (59%). A second check judged r²SCAN+rVV10's mean errors by pass marks that we fixed beforehand. Its measurements are mostly of small molecules, and its desorptions mostly of weakly bound ones, near 200 K. The 55 free-energy barriers to desorption from metals were 22% off, mostly too high, which passes, but is no better than guessing one value for all (rev-vdW-DF2 was 30% off, mostly too low, and misses). Without Au and Ag r²SCAN+rVV10's error is 32%, which would miss. The 31 on bare oxides and graphite were 18% off, which passes (rev-vdW-DF2 was 29% off, and misses). The 20 prefactors of desorption were 1.5 decades off, mostly too high, which only just passes, but is no better than guessing one value for all. The 16 free-energy barriers to a first reaction on metals were 26% off, mostly too low, which misses (rev-vdW-DF2 was 26% off, mostly too low, and misses). The 14 free-energy barriers to a layer's decomposition on metals were 51% off, mostly too high, which misses, and is no better than guessing one value for all (rev-vdW-DF2 was 50% off, and misses). The worst was four times too high, in a perfect layer that left its fragments no free site, and 3 more layers gave no value. The 10 chances that a precursor reacts at a collision were 4.2 decades off, too high in 8, which misses, and is no better than guessing one value for all (rev-vdW-DF2 was 4.0 decades off, too high in 8, and misses). About half of those references are our estimates from the dose that saturates a face, whereas the calculation is for its best site. The 12 chances that H₂ or CH₄ reacts at a collision with a metal were 1.6 decades off, too high in 12, which passes (rev-vdW-DF2 was 1.0 decades off, too high in 10, and passes). The 43 full layers' densities were 27% off, which misses. On metals the outcome was right for 42 of 43 molecules that react on heating, and 18 of 27 that leave whole, which misses. Another 5 of its slowest cases hadn't ended. No rate was checked for a precursor of Mo, Ru or Hf, on a native oxide, or for any precursor on a layer.", "In r²SCAN+rVV10, 39 bound states moved by 0.02 eV on average (1% of the binding), and by 0.2 eV at most. The tops of 34 fastest reactions moved by 0.11 eV (11% of the barrier): four were lower by 0.1 to 0.5 eV, and three were higher, the worst by 0.8 and 1.2 eV. Once a slower reaction's top fell by 0.5 eV, which made it the fastest. Both searches share their potentials and their rules for sites, so they can miss the same path.", "Outside the rates, energies are electronic ones, extrapolated to no smearing, with no zero-point, thermal or entropy terms and no spin–orbit coupling. They hold for this slab and coverage, and the slab's size wasn't varied for this case.", "The face is one ideal slab, without steps, defects or impurities other than any that its description names, and it carries one such molecule in each cell.", "These are calculated steps on ideal slabs, and no forecast of whether or where a film grows, even where the methods agree. A rule that we built on such steps called 22 of 50 published cases of selective deposition rightly (44%), where always saying “no selectivity” gets 25."], "doubts": ["Some of these results are doubtful; see the notes after them."], "binding": {"value": {"quantity": "adsorption energy, which is negative where it binds. With its sign turned it's the barrier to desorption, if none lies in the way of adsorption", "eV": {"r²SCAN+rVV10": -3.23, "optB88-vdW": -2.52, "rev-vdW-DF2": -2.71, "RPBE": 0.59, "r²SCAN+rVV10 on a finer k-mesh": -3.24}, "agreement": "The slab's 3 methods with dispersion agree on the sign, and span 0.71 eV, or 22% of r²SCAN+rVV10's value. RPBE, without dispersion, has the opposite sign to r²SCAN+rVV10."}, "relaxed_poses_above_the_lowest_in_r²SCAN+rVV10_eV": "0.00, 0.10, 1.33, 1.45, 1.46, 1.47, 1.49. These are the relaxations' own energies, before any search for a lower magnetic state.", "held_by": "3 bonds between its Ru and the face's Ru and 7 bonds between its C and the face's Ru", "shortest_distances_Å": {"its Ru to the face's Ru": 2.6, "its C to the face's Ru": 2.1}, "its_most_stretched_bond": "Ru–C, by 100%", "states": {"the surface alone": {"bonded_neighbours_Å": {"Ru51": "9 Ru at 2.57 to 2.70", "Ru52": "9 Ru at 2.57 to 2.70"}, "bader_charges_e": {"Ru51": -0.06, "Ru52": -0.06}, "work_function_eV": 5.15, "d_band_centres_from_the_fermi_level_eV": {"Ru51": -1.65, "Ru52": -1.65}, "dipole_e_Å": 0.02}, "the free molecule": {"bonded_neighbours_Å": {"Ru65": "10 C at 2.15 to 2.25", "C82": "H90 1.08, H89 1.09, C83 1.43, Ru65 2.15"}, "bader_charges_e": {"Ru65": 0.73, "C82": -0.11}, "homo_lumo_gap_eV": {"r²SCAN+rVV10": 3.93}}, "the bound molecule": {"bonded_neighbours_Å": {"Ru51": "C82 2.10, 10 Ru at 2.57 to 2.86", "Ru52": "10 Ru at 2.58 to 2.74", "Ru65": "C85 2.15, C83 2.15, C66 2.23, C67 2.24, C70 2.29, C72 2.31, C71 2.35, Ru52 2.60, Ru56 2.68, Ru51 2.85", "C82": "H89 1.13, H90 1.15, C83 1.51, Ru51 2.10, Ru50 2.46"}, "bader_charges_e": {"Ru51": 0.13, "Ru52": -0.03, "Ru65": 0.48, "C82": -0.27, "sum over the atoms from the gas": -0.73}, "work_function_eV": 3.43, "dipole_e_Å": 0.96}}, "vibrations": {"method": "r²SCAN+rVV10, harmonic, with imaginary wavenumbers written as negative", "moving_atoms": "C14H20Ru", "zero_point_energy_less_the_reactants_eV": -0.26, "wavenumbers_per_cm": [3236, 3203, 3146, 3094, 3093, 3071, 3060, 3049, 3043, 3036, 3013, 2996, 2983, 2944, 2809, 2626, 2622, 2592, 2441, 2363, 1486, 1480, 1477, 1474, 1464, 1463, 1448, 1439, 1435, 1415, 1405, 1383, 1382, 1374, 1346, 1340, 1312, 1298, 1268, 1251, 1244, 1226, 1207, 1201, 1193, 1164, 1118, 1111, 1104, 1087, 1064, 1054, 1051, 1031, 1018, 1011, 1004, 979, 959, 920, 907, 893, 883, 848, 845, 818, 781, 765, 763, 736, 664, 644, 604, 592, 576, 551, 509, 483, 450, 417, 411, 377, 369, 339, 322, 310, 291, 284, 282, 266, 236, 230, 224, 219, 197, 170, 164, 133, 121, 117, 92, 78, 61, 52, 51]}, "positions_Å": "Ru50 -0.02 3.11 12.32; Ru51 -1.27 5.56 12.41; Ru52 -2.68 7.76 12.32; Ru53 -1.35 10.10 12.34; Ru58 -5.41 3.13 12.33; Ru62 -2.69 3.08 12.31; Ru63 -4.03 5.45 12.40; Ru65 -1.39 7.44 14.55; C66 -1.62 8.38 16.56; C67 -2.23 9.23 15.60; C68 -3.63 9.73 15.62; C69 -3.73 11.18 16.11; C70 -1.17 9.71 14.75; C71 0.07 9.15 15.22; C72 -0.21 8.33 16.33; H73 -2.14 7.87 17.36; H74 -4.07 9.67 14.60; H75 -4.25 9.07 16.23; H76 -3.18 11.85 15.45; H77 -3.33 11.28 17.12; H78 -4.77 11.50 16.11; H79 -1.24 10.70 14.21; H80 1.05 9.36 14.81; H81 0.51 7.76 16.88; C82 -0.36 4.74 14.12; C83 -1.14 5.41 15.22; C84 -0.50 5.17 16.58; C85 -2.55 5.76 15.24; C86 -3.79 5.31 14.56; C87 -5.02 5.84 15.28; C88 -3.91 3.97 13.98; H89 0.72 5.00 14.33; H90 -0.38 3.60 14.24; H91 0.58 5.36 16.56; H92 -0.64 4.12 16.87; H93 -0.95 5.78 17.37; H94 -2.83 6.04 16.26; H95 -5.06 6.94 15.23; H96 -5.00 5.55 16.34; H97 -5.95 5.46 14.84; H98 -3.01 3.30 14.22; H99 -4.85 3.43 14.31"}, "reactions": [{"sort": "scission of one of its C–H bonds", "equation": "Ru(EtCp)(dmpd) → C₁₄H₁₉Ru* + H*, by C–H scission", "outcome": "All the structures that it had calculated, on any proposed path, were then linked to their near neighbours. The top that is given is the highest structure on the lowest such chain from the whole molecule to a product of this sort, perhaps at another site. A gap in it was bridged by driving the bonds in DFT. That product is the one given on the surface. Any doubts or notes on a saddle or a path are the first search's.", "doubts": ["Its top is the highest structure on the lowest way through all that DFT's search calculated, and may be no true saddle."], "values": [{"quantity": "barrier, from the bound molecule to the approximate top", "eV": {"r²SCAN+rVV10": 0.22, "optB88-vdW": 0.28, "rev-vdW-DF2": 0.22, "RPBE": 0.25, "r²SCAN+rVV10 on a finer k-mesh": 0.22}, "agreement": "The slab's 3 methods with dispersion span 0.06 eV, or 27% of r²SCAN+rVV10's value."}, {"quantity": "energy of the approximate top, from the reactants apart", "eV": {"r²SCAN+rVV10": -3.01, "optB88-vdW": -2.24, "rev-vdW-DF2": -2.49, "RPBE": 0.84, "r²SCAN+rVV10 on a finer k-mesh": -3.02}, "agreement": "The slab's 3 methods with dispersion agree on the sign, and span 0.77 eV, or 26% of r²SCAN+rVV10's value. RPBE, without dispersion, has the opposite sign to r²SCAN+rVV10."}, {"quantity": "reaction energy with all the products on the surface, from the reactants apart", "eV": {"r²SCAN+rVV10": -3.53, "optB88-vdW": -2.74, "rev-vdW-DF2": -2.98, "RPBE": 0.33, "r²SCAN+rVV10 on a finer k-mesh": -3.54}, "agreement": "The slab's 3 methods with dispersion agree on the sign, and span 0.79 eV, or 22% of r²SCAN+rVV10's value. RPBE, without dispersion, has the opposite sign to r²SCAN+rVV10."}], "notes": ["In the potential, 1 of the 34 paths that were found reached the product with no saddle."], "states": [{"state": "the approximate top", "lengths_Å": {"C88–H98": 1.54, "H98–Ru62": 1.66, "C88–Ru62": 2.04}, "bonded_neighbours_Å": {"Ru62": "H98 1.66, C88 2.04, 9 Ru at 2.62 to 2.85", "C88": "H99 1.16, C86 1.44, Ru62 2.04, Ru63 2.12, Ru58 2.26", "H98": "Ru62 1.66"}, "bader_charges_e": {"Ru62": 0.12, "C88": -0.38, "H98": -0.05}, "work_function_eV": 3.45, "dipole_e_Å": 0.95}, {"state": "the products together on the surface", "bonded_neighbours_Å": {"Ru62": "H98 1.83, C88 2.01, 9 Ru at 2.66 to 2.82", "C88": "H99 1.18, C86 1.44, Ru62 2.01, Ru63 2.10, Ru58 2.25", "H98": "Ru62 1.83, Ru61 1.89, Ru57 1.95"}, "bader_charges_e": {"Ru62": 0.22, "C88": -0.42, "H98": -0.27}, "work_function_eV": 3.49, "dipole_e_Å": 0.93}], "vibrations_at_its_top": {"method": "r²SCAN+rVV10, harmonic, with imaginary wavenumbers written as negative", "moving_atoms": "C14H20Ru2", "zero_point_energy_less_the_reactants_eV": -0.38, "wavenumbers_per_cm": [3237, 3202, 3157, 3094, 3092, 3073, 3072, 3051, 3049, 3036, 3030, 2998, 2986, 2956, 2805, 2614, 2544, 2299, 2283, 1859, 1487, 1481, 1477, 1475, 1465, 1464, 1456, 1448, 1436, 1415, 1405, 1384, 1383, 1374, 1360, 1342, 1312, 1301, 1274, 1244, 1236, 1227, 1216, 1198, 1197, 1125, 1110, 1088, 1086, 1065, 1051, 1037, 1024, 1019, 1011, 981, 978, 926, 919, 895, 889, 882, 870, 844, 817, 785, 776, 763, 681, 647, 644, 603, 583, 575, 555, 541, 493, 480, 424, 414, 405, 370, 355, 332, 320, 307, 286, 286, 283, 252, 237, 234, 222, 200, 192, 186, 171, 166, 163, 133, 118, 115, 102, 83, 67, 53, 49, -805]}, "positions_Å": {"the approximate top": "Ru50 10.78 3.11 12.31; Ru51 9.52 5.55 12.40; Ru53 9.43 10.10 12.34; Ru55 12.16 5.43 12.32; Ru58 5.38 3.13 12.34; Ru62 8.12 3.07 12.39; Ru63 6.75 5.47 12.37; Ru65 9.39 7.37 14.55; C66 9.12 8.29 16.57; C67 8.50 9.15 15.60; C68 7.09 9.63 15.60; C69 6.96 11.06 16.12; C70 9.57 9.65 14.77; C71 10.81 9.10 15.25; C72 10.53 8.27 16.35; H73 8.59 7.78 17.35; H74 6.68 9.58 14.57; H75 6.48 8.94 16.19; H76 7.52 11.75 15.49; H77 7.34 11.14 17.14; H78 5.91 11.36 16.11; H79 9.50 10.63 14.23; H80 11.80 9.31 14.86; H81 11.25 7.70 16.91; C82 10.51 4.73 14.07; C83 9.72 5.34 15.19; C84 10.37 5.11 16.54; C85 8.29 5.63 15.22; C86 7.05 5.14 14.57; C87 5.83 5.58 15.35; C88 6.91 3.92 13.80; H89 11.59 5.03 14.29; H90 10.54 3.58 14.20; H91 11.44 5.34 16.52; H92 10.27 4.05 16.81; H93 9.90 5.69 17.34; H94 8.01 5.89 16.24; H95 5.77 6.67 15.39; H96 5.88 5.20 16.38; H97 4.90 5.21 14.90; H98 8.10 2.96 14.05; H99 5.99 3.31 14.17", "the products together on the surface": "Ru50 10.77 3.11 12.31; Ru51 9.52 5.55 12.40; Ru53 9.43 10.10 12.35; Ru55 12.16 5.43 12.32; Ru57 6.77 0.74 12.29; Ru58 5.38 3.13 12.33; Ru61 9.45 0.76 12.32; Ru62 8.11 3.10 12.41; Ru63 6.75 5.48 12.35; Ru65 9.38 7.37 14.55; C66 9.10 8.29 16.57; C67 8.49 9.14 15.60; C68 7.09 9.63 15.60; C69 6.96 11.06 16.12; C70 9.57 9.64 14.77; C71 10.80 9.08 15.26; C72 10.51 8.26 16.35; H73 8.56 7.77 17.35; H74 6.67 9.59 14.57; H75 6.46 8.95 16.18; H76 7.52 11.75 15.49; H77 7.33 11.14 17.15; H78 5.91 11.37 16.11; H79 9.50 10.63 14.23; H80 11.79 9.30 14.87; H81 11.23 7.69 16.92; C82 10.48 4.71 14.08; C83 9.69 5.34 15.20; C84 10.34 5.10 16.55; C85 8.27 5.63 15.22; C86 7.03 5.12 14.58; C87 5.81 5.56 15.37; C88 6.90 3.94 13.78; H89 11.55 4.99 14.29; H90 10.48 3.56 14.20; H91 11.41 5.32 16.53; H92 10.23 4.04 16.82; H93 9.88 5.69 17.35; H94 7.99 5.90 16.24; H95 5.76 6.65 15.42; H96 5.86 5.17 16.40; H97 4.88 5.21 14.91; H98 8.14 1.56 13.41; H99 5.95 3.33 14.13"}}], "other_sorts_that_were_searched": [{"sort": "scission of its Ru–dmpd bond", "equation": "Ru(EtCp)(dmpd) → Ru(EtCp)* + dmpd*", "outcome": "The potential ranked it behind those above, so DFT didn't follow it."}, {"sort": "scission of its Ru–EtCp bond", "equation": "Ru(EtCp)(dmpd) → Ru(dmpd)* + EtCp*", "outcome": "The potential ranked it behind those above, so DFT didn't follow it."}], "rates": {"about": "Rates are by transition-state theory, from each named method's energies on r²SCAN+rVV10's structures, with a value for each temperature. The spread is the range of the methods' logarithms. rev-vdW-DF2 and optB88-vdW are close kin, so their agreement shows little. Gases are ideal, with their translation, rigid rotation, symmetry number and spin. Calculated vibrations are r²SCAN+rVV10's harmonic ones, of the whole molecule and of the surface's light atoms that it engages. A small imaginary one counts as real, and any under 50 cm⁻¹ is raised to that. Every site is taken to cover 0.2 nm², to match the calculated one, to ignore its neighbours and to trap each molecule that strikes it while it's empty. Desorption follows from that by detailed balance. “At once” marks a constant over kT/h, about 10¹³ s⁻¹, where this theory fails and no spread is given. A reaction's rate is how fast an unreacted site is converted for good, if that were its only reaction. A product can fall back until its by-product leaves, or until a further step uses it up, which is assumed to take a second. Only the time that a site spends unreacted is counted, so a rate can exceed that step's. An H atom that splits off an arriving molecule on a metal is assumed not to return. The rate includes the wait for a molecule, so it can't exceed the collisions, and methods that all reach that limit may still differ on the barrier. Tunnelling, other conformers and a weakly bound molecule's free gliding are left out, so the spread isn't the whole error. These are single steps on an ideal face, and not rates of growth.", "celsius": [150, 250, 350, 450], "gas_pressure_Pa": 10, "log10_collisions_with_a_site_per_second": [4.2, 4.1, 4.1, 4.1], "the_whole_molecule": {"vibrations": "calculated", "entropy_of_adsorption_J_per_mol_K_at_250_C_and_1_bar": -221, "desorption": {"log10_prefactor_per_second_at_250_C": 19.5, "arrhenius_activation_energy_eV_at_250_C": {"r²SCAN+rVV10": 3.41, "rev-vdW-DF2": 2.88, "optB88-vdW": 2.69}, "log10_rate_constant_per_second": {"r²SCAN+rVV10": [-21.1, -13.4, -8.1, -4.3], "rev-vdW-DF2": [-14.9, -8.3, -3.9, -0.7], "optB88-vdW": [-12.7, -6.5, -2.3, 0.6], "spread": [8.4, 6.9, 5.8, 4.9]}}, "log10_share_of_sites_taken_if_it_did_not_react": {"r²SCAN+rVV10": [0.0, 0.0, 0.0, 0.0], "rev-vdW-DF2": [0.0, 0.0, 0.0, 0.0], "optB88-vdW": [0.0, 0.0, 0.0, 0.0], "spread": [0.0, 0.0, 0.0, 0.0]}}, "reactions": [{"equation": "Ru(EtCp)(dmpd) → C₁₄H₁₉Ru* + H*, by C–H scission", "note": "An approximate top stands in for its transition state, so its rate is rough. By r²SCAN+rVV10 at 350 °C its H could return within a second, so its rate holds only if that H is carried off.", "vibrations": "calculated", "over_its_transition_state_from_the_bound_molecule": {"log10_prefactor_per_second_at_250_C": 13.0, "arrhenius_activation_energy_eV_at_250_C": {"r²SCAN+rVV10": 0.13, "rev-vdW-DF2": 0.13, "optB88-vdW": 0.19}, "log10_rate_constant_per_second": {"r²SCAN+rVV10": [11.4, 11.7, 11.9, 12.1], "rev-vdW-DF2": [11.4, 11.7, 11.9, 12.1], "optB88-vdW": [10.7, 11.1, 11.4, 11.7], "spread": [0.7, 0.6, 0.5, 0.4]}}, "log10_reverse_rate_constant_per_second": {"r²SCAN+rVV10": [6.4, 7.6, 8.5, 9.1], "rev-vdW-DF2": [6.7, 7.9, 8.7, 9.3], "optB88-vdW": [6.7, 7.9, 8.7, 9.3], "spread": [0.3, 0.3, 0.2, 0.2]}, "log10_chance_that_a_colliding_molecule_reacts_before_it_leaves": {"r²SCAN+rVV10": [0.0, 0.0, 0.0, 0.0], "rev-vdW-DF2": [0.0, 0.0, 0.0, 0.0], "optB88-vdW": [0.0, 0.0, 0.0, 0.0], "spread": [0.0, 0.0, 0.0, 0.0]}, "log10_rate_per_site_per_second": {"r²SCAN+rVV10": [4.2, 4.1, 4.1, 4.1], "rev-vdW-DF2": [4.2, 4.1, 4.1, 4.1], "optB88-vdW": [4.2, 4.1, 4.1, 4.1], "spread": [0.0, 0.0, 0.0, 0.0]}}]}, "notes_on_the_results": {"doubts": ["The bound molecule comes within 2.5 Å of its periodic image, so its energy includes that contact.", "The bound molecule has a bond far longer than in the gas (Ru–C, by 100%), so it's only loosely called whole. Its binding, and the barriers that count from it, are those of a molecule that has already opened or partly come apart."]}, "run_times": ["placing of the adsorbate's starts, by geometry alone: 6 s on 4 vCPUs (AMD EPYC).", "relaxations with a learned potential, and not DFT, 2 runs (99 atoms): 1 to 35 s each on one shared H100.", "anneals by molecular dynamics, and relaxations with a learned potential, and not DFT, 2 runs (99 atoms): 41 to 54 s each on one shared H100.", "search for poses with the learned potential PET-MAD-S 1.6.0 and D3 (99 atoms): 942 s on 16 vCPUs (Intel Xeon).", "r²SCAN+rVV10 relaxation, with the learned potential PET-MAD choosing the steps, 10 runs (64 to 99 atoms): 88 to 1,126 s each on 16 vCPUs (AMD EPYC, Intel Xeon).", "r²SCAN+rVV10 single point, with a search for lower electronic states, 9 runs (64 to 99 atoms): 622 to 1,109 s each on 16 vCPUs (AMD EPYC, Intel Xeon).", "r²SCAN+rVV10 relaxation of a molecule in the DFT code, with the learned potential PET-MAD choosing the steps (35 atoms): 41 s on 16 vCPUs (AMD EPYC).", "r²SCAN+rVV10 single point of a molecule in the DFT code, with a search for lower electronic states, 2 runs (35 atoms): 61 to 77 s each on 16 vCPUs (AMD EPYC).", "search for the step's paths with the learned potential PET-MAD and D3(BJ), 3 runs (99 atoms): 1,587 to 9,815 s each on 16 vCPUs (AMD EPYC, Intel Xeon).", "r²SCAN+rVV10 search for saddles and their ends in the DFT code, with the learned potential PET-MAD choosing the steps, 2 runs (99 atoms): 3,283 to 13,196 s each on 16 vCPUs (Intel Xeon).", "rev-vdW-DF2 single point, with a search for lower electronic states, 5 runs (64 to 99 atoms): 237 to 459 s each on 16 vCPUs (AMD EPYC).", "optB88-vdW single point, with a search for lower electronic states, 5 runs (64 to 99 atoms): 221 to 495 s each on 16 vCPUs (AMD EPYC, Intel Xeon).", "RPBE single point, with a search for lower electronic states, 5 runs (64 to 99 atoms): 198 to 875 s each on 16 vCPUs (AMD EPYC, Intel Xeon).", "r²SCAN+rVV10 single point, with a search for lower electronic states, 5 runs (64 to 99 atoms): 544 to 1,208 s each on 32 vCPUs (AMD EPYC, Intel Xeon).", "rev-vdW-DF2 single point of a molecule in the DFT code, with a search for lower electronic states (35 atoms): 25 s on 16 vCPUs (Intel Xeon).", "optB88-vdW single point of a molecule in the DFT code, with a search for lower electronic states (35 atoms): 23 s on 16 vCPUs (AMD EPYC).", "RPBE single point of a molecule in the DFT code, with a search for lower electronic states (35 atoms): 19 s on 16 vCPUs (AMD EPYC).", "rev-vdW-DF2 single points on 3 structures in the DFT code, with a search for lower electronic states (99 atoms): 1,476 s on 16 vCPUs (AMD EPYC).", "optB88-vdW single points on 3 structures in the DFT code, with a search for lower electronic states (99 atoms): 1,289 s on 16 vCPUs (Intel Xeon).", "RPBE single points on 3 structures in the DFT code, with a search for lower electronic states (99 atoms): 1,357 s on 16 vCPUs (AMD EPYC).", "r²SCAN+rVV10 single points on 3 structures in the DFT code, with a search for lower electronic states (99 atoms): 3,105 s on 32 vCPUs (AMD EPYC).", "r²SCAN+rVV10 force constants by finite differences in the DFT code, 17 runs (35 to 99 atoms): 376 to 5,427 s each on 16 vCPUs (AMD EPYC, Intel Xeon)."]}